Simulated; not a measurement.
{"formula": "Sc2Pt2GaGe3", "space_group": "Cm", "property": "Bader charges", "method": {"name": "r²SCAN, with Bader's analysis of the density", "program": "our DFT code", "known_error": "In our tests on over 100 crystals, our DFT code's and VASP's mean charges of an element differed by 0.01 e in the median, and by about 0.3 e at most, in perchlorates, where our DFT code's match a calculation with all the electrons."}, "notes": ["Sites are numbered by element in the order of the structure's list, and are given only where an element's atoms differ by 0.05 e or more.", "A Bader charge is not an oxidation state: in a salt it's usually smaller, and in an alloy it also counts how the atoms share the space.", "Our own script averages the atoms' charges, and gives any maximum of the density on a bond between two like atoms of a non-metal or metalloid to those atoms.", "Electrons between the atoms, as in an electride, count as an atom's unless the density has a maximum there.", "The values leave out spin–orbit coupling."], "caution": "The crystal's structure or ground state is in some doubt; see the notes after the results.", "values": {"mean_charges_e": {"Sc": 1.59, "Pt": -1.33, "Ga": 0.06, "Ge": -0.19}, "charges_of_unlike_sites_e": {"Pt1": -1.25, "Pt2": -1.41, "Ge1": -0.28, "Ge2": -0.14, "Ge3": -0.16}, "mean_basin_volumes_Å3": {"Sc": 11.4, "Pt": 23.1, "Ga": 16.5, "Ge": 17.9}}, "structure": {"cell": {"a": 10.478, "b": 4.094, "c": 6.533, "beta": 96.5}, "sites": [["Sc", "2a", 0, 0, 0], ["Sc", "2a", 0.1864, 0, 0.5101], ["Pt", "2a", 0.2638, 0, 0.0223], ["Pt", "2a", 0.9099, 0, 0.5187], ["Ga", "2a", 0.4665, 0, 0.3012], ["Ge", "2a", 0.5091, 0, 0.7091], ["Ge", "2a", 0.7194, 0, 0.2283], ["Ge", "2a", 0.7516, 0, 0.7939]], "relaxed_in": "r²SCAN", "starting_structure": "a calculated one from the Open Quantum Materials Database"}, "ground_state": {"method": "r²SCAN", "program": "our DFT code", "energy_above_hull_meV_per_atom": 90, "magnetic_order": "none"}, "notes_on_the_results": {"notes": ["The remaining notes are on the crystal's structure and ground state.", "The crystal's relaxation moved far from the starting structure."]}, "run_times": {"this_property": ["Our DFT code, r²SCAN single point with Bader charges (8 atoms, 672 k-points): 23 s on 16 vCPUs (AMD EPYC)."]}}